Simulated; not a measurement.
{"formula": "SrCa2Zn2Si2", "space_group": "R-3m", "property": "Bader charges", "method": {"name": "r²SCAN+rVV10, with Bader's analysis of the density", "program": "our DFT code", "known_error": "In our tests on over 100 crystals, our DFT code's and VASP's mean charges of an element differed by 0.01 e in the median, and by about 0.3 e at most, in perchlorates, where our DFT code's match a calculation with all the electrons."}, "notes": ["A Bader charge is not an oxidation state: in a salt it's usually smaller, and in an alloy it also counts how the atoms share the space.", "Our own script averages the atoms' charges, and gives any maximum of the density on a bond between two like atoms of a non-metal or metalloid to those atoms.", "Electrons between the atoms, as in an electride, count as an atom's unless the density has a maximum there."], "structure": {"cell": {"a": 4.193, "c": 35.89}, "sites": [["Sr", "3a", 0, 0, 0], ["Ca", "6c", 0, 0, 0.119], ["Zn", "6c", 0, 0, 0.3978], ["Si", "6c", 0, 0, 0.27]], "relaxed_in": "r²SCAN+rVV10", "starting_structure": "a calculated one from the Alexandria database"}, "values": {"mean_charges_e": {"Sr": 1.37, "Ca": 0.94, "Zn": -0.41, "Si": -1.22}, "mean_basin_volumes_Å3": {"Sr": 19.7, "Ca": 28.4, "Zn": 22.2, "Si": 30.6}}, "ground_state": {"method": "r²SCAN+rVV10", "program": "our DFT code", "energy_above_hull_meV_per_atom": 61, "magnetic_order": "none"}, "run_times": {"this_property": ["Our DFT code, r²SCAN+rVV10 single point with Bader charges (7 atoms, 675 k-points): 21 s on 4 vCPUs (AMD EPYC)."]}}